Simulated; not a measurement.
{"series": "Fluorite oxides with 6 Tm on cation sites and 3 anion vacancies, in a cell of 32 formula units, stress-free", "what_changes": "the host", "about": "These values are gathered from the members' own records, and the series may have further members that aren't given here. A pair of members is compared in the methods that have both. The methods disagree on it if two put it in opposite orders, each by more than any stated margin, and it's otherwise too close to tell if one is within that margin. Signs are counted likewise. A percentage is null where the mean size is within the margin. Agreement between methods doesn't show that they're right.", "quantities": [{"quantity": "the monoclinic (P2₁/c) phase's energy over the polar phase's, in meV per formula unit", "methods_and_checks": ["DFT, from structures that the learned potential PET-MAD proposed. Each semilocal functional has its own relaxations, and any other method is a single point on those of r²SCAN+rVV10. The nearest checks against measurements follow, for r²SCAN+rVV10. The tetragonal phase's energy over the monoclinic's at 0 K, against the heats of that change in hot HfO2 and ZrO2: 28% too high on 2 values (mark 30%); the change is 98% off. This missed our marks. Whether the dopants with which one lab found a high remanent polarisation (Y, La, Sr, Ba, Nd, Sm and Er) favour polar over monoclinic HfO2, at 6.25%, more than those with a low one (Al, Ga, In, Mg, Co and Ni): 42 of 42 pairs go the right way. This met our marks. The order within either group wasn't tested. Which way HfO2's phases move with more Y, Sr, Ba, Mg or Ce, against experiment: 5 of 6 go the right way. This met our marks. The wrong one is Mg's."], "members": [{"member": "Hf0.5Zr0.5O2", "note": "Its own record lists a doubt. The cell that is listed as the polar phase is strongly distorted, and lies 33% of the way to the tetragonal phase.", "r²SCAN+rVV10": -10.3, "r²SCAN": -27.1, "PBEsol": -25.2, "LDA": -8.0, "HSE06": -37.7}, {"member": "ZrO2", "note": "Its own record lists a doubt. The cell that is listed as the polar phase is strongly distorted, and lies 40% of the way to the tetragonal phase. The cell that is listed as the monoclinic phase is strongly distorted, and lies 36% of the way to the tetragonal phase.", "r²SCAN+rVV10": -5.7, "r²SCAN": -20.3, "PBEsol": -20.8, "LDA": -5.7, "HSE06": -30.1}], "agreement": {"margin": 2.0, "all methods": {"on_each_member's_sign": {"agree": 2, "disagree": 0}, "on_each_pair's_order": {"agree": 1, "disagree": 0}}, "r²SCAN against r²SCAN+rVV10": {"on_each_member's_sign": {"agree": 2, "disagree": 0}, "on_each_pair's_order": {"agree": 1, "disagree": 0}, "mean_difference": -15.7, "mean_absolute_difference_as_percent_of_the_mean_size": 196.2, "mean_absolute_difference_in_changes_between_members_as_percent_of_their_mean_size": 47.8}, "PBEsol against r²SCAN+rVV10": {"on_each_member's_sign": {"agree": 2, "disagree": 0}, "on_each_pair's_order": {"agree": 1, "disagree": 0}, "mean_difference": -15.0, "mean_absolute_difference_as_percent_of_the_mean_size": 187.5, "mean_absolute_difference_in_changes_between_members_as_percent_of_their_mean_size": 4.3}, "LDA against r²SCAN+rVV10": {"on_each_member's_sign": {"agree": 2, "disagree": 0}, "on_each_pair's_order": {"agree": 1, "disagree": 0}, "mean_difference": 1.15, "mean_absolute_difference_as_percent_of_the_mean_size": 14.4, "mean_absolute_difference_in_changes_between_members_as_percent_of_their_mean_size": 50.0}, "HSE06 against r²SCAN+rVV10": {"on_each_member's_sign": {"agree": 2, "disagree": 0}, "on_each_pair's_order": {"agree": 1, "disagree": 0}, "mean_difference": -25.9, "mean_absolute_difference_as_percent_of_the_mean_size": 323.8, "mean_absolute_difference_in_changes_between_members_as_percent_of_their_mean_size": 65.2}}}, {"quantity": "the tetragonal (P4₂/nmc) phase's energy over the polar phase's, in meV per formula unit", "methods_and_checks": ["DFT, from structures that the learned potential PET-MAD proposed. Each semilocal functional has its own relaxations, and any other method is a single point on those of r²SCAN+rVV10. The nearest checks against measurements follow, for r²SCAN+rVV10. The tetragonal phase's energy over the monoclinic's at 0 K, against the heats of that change in hot HfO2 and ZrO2: 28% too high on 2 values (mark 30%); the change is 98% off. This missed our marks. Whether the dopants with which one lab found a high remanent polarisation (Y, La, Sr, Ba, Nd, Sm and Er) favour polar over monoclinic HfO2, at 6.25%, more than those with a low one (Al, Ga, In, Mg, Co and Ni): 42 of 42 pairs go the right way. This met our marks. The order within either group wasn't tested. Which way HfO2's phases move with more Y, Sr, Ba, Mg or Ce, against experiment: 5 of 6 go the right way. This met our marks. The wrong one is Mg's."], "members": [{"member": "Hf0.5Zr0.5O2", "note": "In r²SCAN+rVV10 the tetragonal cell is nearer to the cubic phase than to the tetragonal one. Its own record lists a doubt. The cell that is listed as the polar phase is strongly distorted, and lies 33% of the way to the tetragonal phase.", "r²SCAN+rVV10": -51.1, "r²SCAN": -42.4, "PBEsol": -46.4, "LDA": -64.2, "HSE06": -43.9}, {"member": "ZrO2", "note": "In r²SCAN+rVV10 the tetragonal cell is nearer to the cubic phase than to the tetragonal one. Its own record lists a doubt. The cell that is listed as the polar phase is strongly distorted, and lies 40% of the way to the tetragonal phase. Of the Hf and Zr that could have eight bonds in the tetragonal cell, fewer keep them in r²SCAN (49%) than in r²SCAN+rVV10 (80%). So that cell has distorted there, and part of the difference between the functionals is one of structure.", "r²SCAN+rVV10": -67.5, "PBEsol": -64.8, "LDA": -84.1, "HSE06": -58.4}]}, {"quantity": "the polar phase's gap, in eV", "methods_and_checks": ["DFT, from structures that the learned potential PET-MAD proposed. Each semilocal functional has its own relaxations, and any other method is a single point on those of r²SCAN+rVV10. The gap counts a defect's level. The nearest checks against measurements follow. The HSE06 gap, against a film of Hf0.5Zr0.5O2: 6% too high on 1 value (mark 10%). This met our marks."], "members": [{"member": "Hf0.5Zr0.5O2", "note": "Its own record lists a doubt. The cell that is listed as the polar phase is strongly distorted, and lies 33% of the way to the tetragonal phase.", "r²SCAN+rVV10": 3.82, "r²SCAN": 3.88, "PBEsol": 3.4, "LDA": 3.37, "HSE06": 4.91}, {"member": "ZrO2", "note": "Its own record lists a doubt. The cell that is listed as the polar phase is strongly distorted, and lies 40% of the way to the tetragonal phase.", "r²SCAN+rVV10": 4.05, "r²SCAN": 4.08, "PBEsol": 3.59, "LDA": 3.57, "HSE06": 5.12}], "agreement": {"margin": 0.03, "all methods": {"on_each_member's_sign": {"agree": 2, "disagree": 0}, "on_each_pair's_order": {"agree": 1, "disagree": 0}}, "r²SCAN against r²SCAN+rVV10": {"on_each_member's_sign": {"agree": 2, "disagree": 0}, "on_each_pair's_order": {"agree": 1, "disagree": 0}, "mean_difference": 0.045, "mean_absolute_difference_as_percent_of_the_mean_size": 1.1, "mean_absolute_difference_in_changes_between_members_as_percent_of_their_mean_size": 13.0}, "PBEsol against r²SCAN+rVV10": {"on_each_member's_sign": {"agree": 2, "disagree": 0}, "on_each_pair's_order": {"agree": 1, "disagree": 0}, "mean_difference": -0.44, "mean_absolute_difference_as_percent_of_the_mean_size": 11.2, "mean_absolute_difference_in_changes_between_members_as_percent_of_their_mean_size": 17.4}, "LDA against r²SCAN+rVV10": {"on_each_member's_sign": {"agree": 2, "disagree": 0}, "on_each_pair's_order": {"agree": 1, "disagree": 0}, "mean_difference": -0.465, "mean_absolute_difference_as_percent_of_the_mean_size": 11.8, "mean_absolute_difference_in_changes_between_members_as_percent_of_their_mean_size": 13.0}, "HSE06 against r²SCAN+rVV10": {"on_each_member's_sign": {"agree": 2, "disagree": 0}, "on_each_pair's_order": {"agree": 1, "disagree": 0}, "mean_difference": 1.08, "mean_absolute_difference_as_percent_of_the_mean_size": 27.4, "mean_absolute_difference_in_changes_between_members_as_percent_of_their_mean_size": 8.7}}}]}